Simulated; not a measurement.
{"formula": "Bi3MnSe6", "space_group": "R3", "property": "plasma frequency and Fermi velocity", "method": {"name": "r²SCAN+rVV10", "program": "The DFT code and BoltzTraP2 26.3.1", "known_error": "In our tests on 28 metals, its plasma frequencies missed the measured ones by 13% in the median and were mostly too high, most of all in the magnets Fe and FeSn, at 1.7 and 2.6 times the measured."}, "notes": ["BoltzTraP2 interpolated the bands from 125 irreducible k-points. The sums over the Fermi surface are at 300 K, without spin–orbit coupling. The plasma frequency is Drude's, unscreened. All electrons are taken to have one mean free path λ, which isn't calculated. Correlations that make electrons heavier are left out.", "These are the figures of the magnetic order that is given, and can change much with that order.", "The remaining notes are on the crystal's structure and ground state.", "Without a U, r²SCAN+rVV10 can turn an insulating sulfide or selenide with moments into a metal, as r²SCAN did GaV₄S₈ in our tests, though most such metals had no gap in HSE06 either.", "r²SCAN+rVV10 can give a metal moments that are too large, or that the real one lacks, and can choose the wrong order."], "caution": "The crystal's structure or ground state is in some doubt; see the notes after the results.", "structure": {"cell": {"a": 7.137, "c": 18.988}, "sites": [["Bi", "3a", 0, 0, 0], ["Bi", "3a", 0, 0, 0.1991], ["Bi", "3a", 0, 0, 0.4889], ["Mn", "3a", 0, 0, 0.6903], ["Se", "9b", 0.006, 0.3813, 0.4286], ["Se", "9b", 0.0608, 0.6859, 0.2692]], "relaxed_in": "r²SCAN+rVV10", "starting_structure": "a calculated one from the Alexandria database"}, "values": {"plasma_frequency_eV": 1.27, "rms_fermi_velocity_1e5_m_per_s": 2.38, "resistivity_times_mean_free_path_1e-16_ohm_m2": 76.8, "lowest_plasma_frequency_eV": 1.26, "highest_plasma_frequency_eV": 1.28, "resistivity_times_mean_free_path_along_best_axis_1e-16_ohm_m2": 76.4, "resistivity_times_mean_free_path_along_worst_axis_1e-16_ohm_m2": 77.7, "spin_polarisation_of_current_percent": 100}, "ground_state": {"method": "r²SCAN+rVV10", "program": "dft", "energy_above_hull_meV_per_atom": 100, "magnetic_order": "ferromagnetic"}, "notes_on_the_results": {"notes": ["The plasma frequency is 1.28 eV in the ab plane and 1.26 along c, with a root mean square of 1.27.", "The resistivity times λ is 76.4 × 10⁻¹⁶ Ω m² in the ab plane and 77.7 along c, with a harmonic mean of 76.8.", "The mean plasma frequency is 1.27 eV for the majority spin and 0.04 eV for the minority spin, which add in squares. In these sums the two spins have 0.30 and 0.00 states per eV and atom. With one relaxation time, the current's spin polarisation is 100%, in favour of the majority spin.", "The remaining notes are on the crystal's structure and ground state.", "The Mn ions lie on a symmetry axis and, by a rough count from the net moment, may have their d level partly filled. Uniform strains that split it led to no clearly lower state, but no run started from a Jahn–Teller distortion that alternates from ion to ion. So r²SCAN+rVV10 could have missed a gap that needs such a distortion, or an order of the orbitals or charges."]}, "run_times": {"this_property": ["r²SCAN+rVV10 single point with band energies, 3 runs (10 atoms, 400 k-points, spin-polarised): from 39 s (bands at 125 k-points) to 98 s (bands at 320 k-points) on 16 vCPUs, summing to 3.0 min.", "BoltzTraP2, band interpolation and Boltzmann transport, 2 runs (10 atoms, 4 bands): 2 s (56 irreducible k-points) and 3 s (125 irreducible k-points) on 4 vCPUs (Intel Xeon).", "Together these used 48 vCPU-minutes."]}}